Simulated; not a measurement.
{"formula": "La3MnGa5O14", "space_group": "P321", "property": "band gap and magnetic moments under pressure", "method": {"name": "r²SCAN+U (U = 1.7 eV on Mn), from cells of slightly less and more volume with the shape and atoms relaxed, at 0 K", "program": "dft", "known_error": "In our tests of r²SCAN on nine mostly stiff crystals without moments, the gap's dE/d ln V was on average 1.0 eV from the measured one and its dE/dP 7 meV per GPa, though a soft crystal's error per GPa can be many times that, and those tests say nothing of a magnet's slopes."}, "notes": ["The remaining notes are on the crystal's structure and ground state.", "In our tests on oxides, the gap in r²SCAN with a U missed measured ones by 0.5 eV on average, and was about as often too wide as too narrow.", "r²SCAN+U can choose the wrong magnetic order, or give one to a crystal that really has none."], "values": {"gap_slope_with_pressure_meV_per_GPa": 24.7, "gap_slope_with_log_volume_eV": -3.59, "least_direct_gap_slope_with_log_volume_eV": -3.57, "log_moment_slope_with_log_volume": 0.39, "hydrostatic_bulk_modulus_GPa": 145}, "structure": {"cell": {"a": 8.22, "c": 5.08}, "sites": [["La", "3e", 0.4203, 0, 0], ["Mn", "1a", 0, 0, 0], ["Ga", "2d", "1/3", "2/3", 0.4688], ["Ga", "3f", 0.7631, 0, 0.5], ["O", "2d", "1/3", "2/3", 0.8233], ["O", "6g", 0.0773, 0.2122, 0.7702], ["O", "6g", 0.1487, 0.6942, 0.3055]], "relaxed_in": "r²SCAN+U (U = 1.7 eV on Mn)", "starting_structure": "a guess, made by putting other elements into another crystal's structure, and relaxing or resizing it with learned potentials"}, "ground_state": {"method": "r²SCAN+U", "program": "dft", "energy_above_hull_meV_per_atom": 0, "band_gap_eV": 2.96, "magnetic_order": "antiferromagnetic"}, "notes_on_the_results": {"notes": ["With 2% less and more volume (steps of 0.02 in ln V), and the shape and atoms relaxed, in the same magnetic order, the pressure changes by +3.03 and −2.77 GPa, which is a bulk modulus of 145 GPa. Each 1% of volume changes a by 0.37% and c by 0.26%.", "The r²SCAN+U gap changes by +70 meV when squeezed and by −73 meV when stretched, so dE/d ln V is −3.59 eV and dE/dP is 24.7 meV per GPa.", "The least direct gap changes by +70 meV when squeezed and by −73 meV when stretched, so its dE/d ln V is −3.57 eV and its dE/dP is 24.6 meV per GPa.", "The integral of the spin density's size, which is 0.15 μB per atom, changes by −0.76% when squeezed and by +0.80% when stretched, so d ln m/d ln V is 0.39."]}, "run_times": {"this_property": ["r²SCAN+U relaxation in a fixed cell, 5 runs (46 atoms, 100 k-points, spin-polarised): from 67 s (2 steps) to 2.5 min (5 steps) on 16 vCPUs (AMD EPYC), summing to 8.4 min.", "r²SCAN+U single point with band energies, 3 runs (46 atoms, 100 k-points, bands at 16 k-points, spin-polarised): 49 to 88 s each on 16 vCPUs (AMD EPYC), summing to 3.2 min.", "Together these used 3.1 vCPU-hours."]}}